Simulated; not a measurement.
{"step": "Rh(MeCp)(chd)* → Rh(chd)* + (MeCp)*", "covered_by": "(MeCp)*, 2 in the cell, or 1.3 a nm²", "abbreviations": {"MeCp": "methylcyclopentadienyl, C6H7", "chd": "1,3-cyclohexadiene, C6H8"}, "face": "Rh(111)", "about": "Part of a network of reactions for the thermal atomic layer deposition of Rh on itself. The slab was cut from the crystal at rev-vdW-DF2's lattice (a = 3.811 Å), and is 6.6 Å thick, with its lowest 50% of atoms held. In rev-vdW-DF2's tests of this slab with Cl, CO and an adatom, a finer k-mesh than the energies' moved an energy of adsorption by up to 0.01 eV (0.6%), a wider cell (where the site was the same) by 0.04 eV (2.1%), and more held layers by 0.06 eV (3.0%), where the percentages are of those energies' mean size. The clean slab has no moment in rev-vdW-DF2, but r²SCAN+rVV10 has a magnetic state that is 3 meV an atom lower, which isn't used.", "method": "Plane-wave PAW DFT in our DFT code. rev-vdW-DF2 made the structures and vibrations, from starts that learned potentials proposed, and r²SCAN+rVV10, optB88-vdW and RPBE are single points on those structures. optB88-vdW is close kin to rev-vdW-DF2, so their agreement shows little. RPBE has no dispersion, so it binds large fragments too weakly, to the slab and to each other. A star marks what is adsorbed. Energies are electronic, with no zero-point energy unless they say so. PET-MAD ran with D3 dispersion. The slab is Rh100, with its lowest 50 atoms held, in a cell of 1.57 nm² by 27.5 Å, with a dipole correction. Its k-mesh is 2×2 shifted for structures and 3×3 for energies, which are extrapolated from a Gaussian smearing of 0.2 eV. Each energy had a search for lower electronic states. rev-vdW-DF2's also tested for a magnet, and the other methods have spin only where it found one. In a bond or a structure the slab's atoms are marked (s) and the layer's (l), and z is from the slab's highest atom under the layer alone. Atoms count as bonded within 1.22 times the sum of their covalent radii plus 0.1 Å, and hollows of different stacking aren't told apart. Wavenumbers are with the slab held still, so by the reduced mass the stretch of a bond to one of its atoms is too low, by up to about half where that atom is much the lighter. The layer is held still too, so the stretch of a heavy atom's bond to one of its light atoms can be several times too low. The layer's copies are spectators, and whatever the equation names is added to them. Every structure has that same count, which stay whole on the slab but are arranged anew, and its energy is taken against the layer alone, as its own search arranged it, which needn't be the lowest way. What is added can squeeze the spectators into the rest of a small cell, which can cost more than on a wide face at this coverage. Only a metal atom that is added, bare or in a complex, may bond to spectators, and not if one of its ligands is their like. Any other bond to one counts as another species, and so as another step. Whether such a layer would form, or last at a process's temperature, isn't tested here. Each reactant and product is at its lowest found, in a cell of its own with the whole layer. But Rh(MeCp)(chd)* was sought by landing the free molecule, so a lower form may lie behind a barrier. A path may pass through such a form, and the values still count from the given one.", "the_layer_alone_in_rev-vdW-DF2": {"copies_by_their_bonds": {"C to 1 Rh (×5)": 2}}, "search": "The learned potential PET-MAD began 32 scans, tried tops in 144 further arrangements of the spectators, and refined the lowest. DFT tried 4 of its lowest paths, and a lower one may exist. Moves between sites, of the spectators too, are taken to be faster than the step.", "known_errors": ["Against 15 barriers of small molecules on Ru, Rh, Ir and NiAl, derived from measurements (three are those of functionals that match molecular beams, one of them RPBE), the mean absolute error was 0.41 eV (46% of the mean size) in rev-vdW-DF2, 0.50 (55%) in r²SCAN+rVV10, 0.35 (39%) in optB88-vdW and 0.16 (18%) in RPBE. On average rev-vdW-DF2 put the 7 from the gas 0.56 eV (77%) too low, the 5 splittings on the surface 0.29 eV (31%) too low and the 3 recombinations 0.28 eV (22%) too high. In rev-vdW-DF2, 29 differences between them of over 0.2 eV (0.87 on average) were 58% off, and 86% had the right sign. So rev-vdW-DF2 missed our pass mark (0.2 eV and 25%, with differences under 50% off and 85% right in sign). RPBE met it. Trends between faces are barely tested. No measured case had a halogen, a precursor or a large ligand, or was on Mo or a silicide.", "In all 26 whole reactions that were checked against tabulated enthalpies (of metal halides, carbonyls and RuO₄), all four methods put the way from the gaseous precursor to the film too far uphill, by a mean 1.6 to 1.9 eV a molecule (47% to 57% of the mean size). Their spread doesn't show this error, and how it's shared among the steps is unknown.", "That check is of clean faces. Among spectators only two values were checked, water's binding among O on Ru and CO's barrier to burning among O on Rh (with 0.44 of a layer, against the measured 0.5), and the mean absolute error was 0.18 eV (20% of the mean size) in rev-vdW-DF2, 0.33 (37%) in r²SCAN+rVV10, 0.18 (21%) in optB88-vdW and 0.27 (30%) in RPBE. These are too few for a pass.", "A lower arrangement may exist. A fragment that is no step's reactant has seldom had such a start.", "Of 161 random states and tops on covered faces, a search twice as long from another seed found one lower by over 0.1 eV for 29 (18%), by 1.12 eV at most, and only a higher one for 25. It found one for 1 of the 2 that had none.", "In 14 random cases with no spin in the narrower cells, VASP's r²SCAN+rVV10 gave the saddles' heights over their two ends within 0.008 eV of this program's on average (1.0% of their mean size), and 0.04 eV at worst."], "outcome": "The top is a saddle that was converged on DFT's forces, with a negative curvature along its mode. DFT relaxations from its two sides gave the structures before and after it. Those could stop at 0.05 eV/Å, so either may be a shelf and no true minimum. The saddle's mode hardly changes the reacting Rh–C distance, so it's mainly another motion, such as a turn, a slide or an approach to the slab.", "top_above_the_reactants_eV": {"covered": {"r²SCAN+rVV10": 0.56, "optB88-vdW": 0.64, "RPBE": 1.03}}, "top_above_the_free_molecule_eV": {"covered": {"r²SCAN+rVV10": -0.77, "optB88-vdW": -0.48, "RPBE": 1.86, "signs": "differ, but only by RPBE's"}}, "rates": {"about": "By transition-state theory, at kT/h over the highest in free energy of the top and the two sides, with no tunnelling, diffusion or count of equivalent paths. Where two fragments meet, a constant is per site, and is to be multiplied by both coverages. The adsorbate's atoms vibrate harmonically on a rigid slab, with imaginary modes and those under 50 cm⁻¹ raised to that, which understates the entropy of what is loosely bound. They leave out the layer's own vibrations and the entropy of its arrangements. The products apart have no energy here, so no rise to them is counted.", "°C": [200, 300, 400], "forward": {"rev-vdW-DF2_zero_point_change_to_the_top_eV": -0.08, "rev-vdW-DF2_prefactor_over_the_top_at_300_°C_per_s": "3.0e+11", "log10_rate_constant_per_s": {"rev-vdW-DF2": [6.1, 7.0, 7.7], "r²SCAN+rVV10": [6.4, 7.3, 7.9], "optB88-vdW": [5.5, 6.5, 7.3], "RPBE": [1.4, 3.2, 4.4], "range": [5.0, 4.1, 3.5], "range_without_RPBE": [0.9, 0.8, 0.6]}}, "from_the_gas": {"about": "Of an ideal gas that is trapped at every collision, and then either leaves or takes this step, on 15 sites a nm². It assumes a free way to where the path begins, which may be a ready hole in the layer, so the real chance may be orders of magnitude lower.", "collisions_per_site_and_s_at_10_Pa": [5000.0, 4500.0, 4200.0], "log10_chance_per_collision_if_the_way_in_is_free": {"rev-vdW-DF2": [-0.6, -1.3, -1.8], "r²SCAN+rVV10": [0.0, 0.0, -0.1], "optB88-vdW": [-0.2, -0.8, -1.3], "RPBE": [-24.7, -21.3, -18.9], "range": [24.7, 21.3, 18.8], "range_without_RPBE": [0.6, 1.3, 1.7]}}}, "in_rev-vdW-DF2": {"apart": {"Rh(MeCp)(chd)*": "C to 1 Rh (×2)"}, "along_the_path": {"before": {"eV_against_the_top_on_the_structures_mesh": -0.55, "parting_Rh1–C9_Å": 2.23, "bonded": "C to 1 Rh (×5)"}, "top": {"eV_against_the_top_on_the_structures_mesh": 0.0, "parting_Rh1–C9_Å": 2.27, "bonded": "C to 1 Rh (×5)"}, "after": {"eV_against_the_top_on_the_structures_mesh": -2.35, "parting_Rh1–C9_Å": 4.27, "bonded": "Rh to 3 Rh; C to 1 Rh (×5)"}}, "at_the_top": {"bonds_to_the_slab_Å": {"C6–Rh(s)": [2.2], "C7–Rh(s)": [2.1], "C9–Rh(s)": [2.15], "C11–Rh(s)": [2.2], "C13–Rh(s)": [2.22]}, "own_bonds_Å": {"C2–C6": 1.5, "C6–C7": 1.49, "Rh1–C9": 2.27, "C7–C9": 1.48, "Rh1–H10": 1.97, "C9–H10": 1.15, "Rh1–C11": 2.28, "C9–C11": 1.47, "C6–C13": 1.44, "C11–C13": 1.48, "Rh1–C15": 2.08, "Rh1–C17": 2.09, "C15–C17": 1.45, "Rh1–C19": 2.21, "C17–C19": 1.42, "C19–C21": 1.51, "C21–C24": 1.54, "Rh1–C27": 2.17, "C15–C27": 1.42, "C24–C27": 1.51}, "bader_charge_e": -0.03, "bader_charges_e": {"Rh1": 0.36, "C2": 0.03, "C6": -0.05, "C7": -0.07, "C9": -0.18, "C11": -0.23, "C13": -0.08, "C15": -0.07, "C17": -0.08, "C19": -0.06, "C21": 0.05, "C24": 0.05, "C27": -0.07}, "work_function_eV": {"the_layer_alone": 4.22, "with_it": 3.4}, "wavenumbers_cm-1": "43i 29 51 56 72 85 95 128 153 176 191 229 234 258 302 318 336 359 414 451 470 511 536 560 586 600 624 702 737 764 782 784 800 812 839 861 866 881 886 903 929 961 969 988 997 998 1012 1048 1108 1127 1130 1160 1176 1216 1231 1251 1254 1258 1301 1323 1348 1375 1387 1407 1407 1415 1417 1444 1459 2495 2834 2873 2894 2909 2920 2969 2978 3000 3003 3039 3051 3068 3074 3082", "to_the_nearest_spectators_Å": ["H20–H(l) 2.29", "Rh1–H(l) 2.78"], "structure_Å": "Rh1 0.00 0.00 3.49; C2 3.38 3.66 2.80; H3 3.44 3.33 3.86; H4 4.40 3.58 2.37; H5 3.09 4.72 2.77; C6 2.40 2.79 2.07; C7 2.66 1.34 1.88; H8 3.45 0.87 2.47; C9 1.34 0.68 1.80; H10 1.24 -0.44 2.02; C11 0.30 1.70 2.00; H12 -0.81 1.58 2.08; C13 0.98 3.01 2.08; H14 0.50 3.89 2.52; C15 0.02 0.01 5.58; H16 0.68 0.72 6.09; C17 0.52 -1.25 5.09; H18 1.58 -1.51 5.20; C19 -0.39 -2.01 4.32; H20 0.02 -2.85 3.74; C21 -1.85 -2.09 4.65; H22 -2.41 -2.40 3.75; H23 -2.01 -2.91 5.39; C24 -2.39 -0.75 5.20; H25 -3.25 -0.41 4.60; H26 -2.76 -0.87 6.23; C27 -1.31 0.32 5.19; H28 -1.66 1.34 5.35; Rh(s) 1.77 3.44 0.06; Rh(s) 3.15 1.11 -0.15; Rh(s) 0.41 1.08 -0.10; H(l) 1.89 -2.97 2.42; H(l) -2.44 -0.62 2.33"}}, "notes": ["The clean face's top is no saddle.", "In RPBE the reactant lies above the free molecule at this structure, so barriers and rates from that state mean little there."], "doubts": ["The barrier to getting through the layer from the gas has no estimate here, and may be what limits this step."], "run_times": ["a search for a fragment's layers with the learned potential PET-MAD (191 atoms): 3,828 s on 16 vCPUs (AMD EPYC).", "anneals by molecular dynamics, and relaxations with a learned potential, and not DFT (126 atoms): 107 s on one shared H100.", "relaxations with a learned potential, and not DFT (126 atoms): 1 s on one shared H100.", "rev-vdW-DF2 relaxation of a slab in our DFT code, 4 runs (126 atoms): 284 to 371 s each on 16 vCPUs (AMD EPYC).", "a run of our DFT code that needed more memory (126 atoms): 656 s on 16 vCPUs (AMD EPYC).", "rev-vdW-DF2 single point on a slab in our DFT code, with a search for lower electronic states (126 atoms): 699 s on 32 vCPUs (AMD EPYC).", "a search for a fragment's poses with the learned potential PET-MAD (128 atoms): 1,132 s on 16 vCPUs (AMD EPYC).", "a search for a step's saddles with the learned potential PET-MAD, 2 runs (128 to 154 atoms): 2,996 to 5,294 s each on 16 vCPUs (AMD EPYC).", "a search for a fragment's poses among spectators with the learned potential PET-MAD (154 atoms): 719 s on 16 vCPUs (AMD EPYC).", "rev-vdW-DF2 search for a saddle and its ends in our DFT code, with the learned potential PET-MAD choosing the steps, 2 runs (154 atoms): 2,424 to 14,959 s each on 16 vCPUs (AMD EPYC).", "r²SCAN+rVV10 single point on a slab in our DFT code, with a search for lower electronic states, 2 runs (126 to 154 atoms): 537 to 664 s each on 16 vCPUs (AMD EPYC).", "optB88-vdW single point on a slab in our DFT code, with a search for lower electronic states, 2 runs (126 to 154 atoms): 189 to 364 s each on 16 vCPUs (AMD EPYC, Intel Xeon).", "RPBE single point on a slab in our DFT code, with a search for lower electronic states, 2 runs (126 to 154 atoms): 133 to 228 s each on 16 vCPUs (AMD EPYC, Intel Xeon).", "rev-vdW-DF2 single point on a slab in our DFT code, with a search for lower electronic states, 2 runs (126 to 154 atoms): 360 to 1,216 s each on 16 vCPUs (Intel Xeon).", "rev-vdW-DF2 relaxation of a held top in our DFT code, with the learned potential PET-MAD choosing the steps (154 atoms): 211 s on 16 vCPUs (Intel Xeon).", "rev-vdW-DF2 force constants of an adsorbate by finite differences in our DFT code, 5 runs (154 atoms): 913 to 2,146 s each on 16 vCPUs (AMD EPYC, Intel Xeon)."]}